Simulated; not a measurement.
{"formula": "LiAgNpO5", "space_group": "C2/c", "property": "relaxed structure and formation energy", "method": {"name": "r²SCAN", "program": "dft", "known_error": "On compounds of Pa to Cm in our tests, with or without rVV10, it missed over 50 measured formation enthalpies by 0.07 to 0.08 eV per atom and 147 volumes by 2.2% on average."}, "notes": ["A learned potential took the relaxation's first steps, and DFT finished it. No distortion of lower symmetry was looked for, except any that an order of spins or orbitals brings, so the crystal may be unstable against one.", "The values with spin–orbit coupling rest on a further run, with no atom moved and the spins started along c. All the others leave it out. With Pa to Cm we haven't tested the coupling's effect on the formation energy against measurement, and it can differ much between functionals and between programs.", "The hull is built from a list of measured and predicted phases of these elements, in the same method. Most of those were relaxed by a learned potential and then loosely by DFT, which in a few left the potential's cell as it was.", "In our tests the cohesive energies of 22 transition metals missed by 0.4 eV per atom on average, and a compound carries its elements' errors in proportion.", "In our tests the cohesive energies of Th to Cm missed by up to 1 eV per atom.", "A label such as O1 counts that element's sites, in the structure's order.", "The formation energy is relative to bcc Li, fcc Ag, α-Np and O₂ molecules.", "Our list of phases has no other structure of this formula, so none was compared.", "Neptunium has no stable isotope, so this crystal is radioactive.", "Its gap is called direct or indirect in the zone of the magnetic cell, which is twice as large as the crystal's primitive cell and folds its bands.", "r²SCAN can choose the wrong magnetic order, or give one to a crystal that really has none."], "caution": "Some of these results are doubtful; see the notes after them.", "structure": {"cell": {"a": 6.416, "b": 9.473, "c": 7.834, "beta": 111.92}, "sites": [["Li", "4e", 0, 0.0504, 0.25], ["Ag", "4e", 0, 0.4279, 0.25], ["Np", "4c", 0.25, 0.25, 0], ["O", "4e", 0, 0.6524, 0.25], ["O", "8f", 0.0195, 0.1804, 0.0639], ["O", "8f", 0.2496, 0.4247, 0.1432]], "relaxed_in": "r²SCAN", "before_relaxation": {"source": "a calculated one from the Alexandria database", "space_group": "C2/c", "cell": {"a": 6.572, "b": 9.629, "c": 7.888, "beta": 111.88}, "sites": [["Li", "4e", 0, 0.0479, 0.25], ["Ag", "4e", 0, 0.4305, 0.25], ["Np", "4c", 0.25, 0.25, 0], ["O", "4e", 0, 0.6571, 0.25], ["O", "8f", 0.0237, 0.1769, 0.0639], ["O", "8f", 0.2484, 0.4226, 0.1441]]}}, "values": {"formation_energy_eV_per_atom": -1.918, "energy_above_hull_meV_per_atom": 88, "cohesive_energy_eV_per_atom": 4.79, "band_gap_eV": 0.28, "gap_is_direct": true, "least_direct_gap_eV": 0.28, "density_g_per_cm3": 6.49, "volume_Å3_per_atom": 13.8, "magnetic_order": "antiferromagnetic", "kind_of_order_is_decided_in_this_method": true, "net_moment_μB_per_formula_unit": 0.0, "formation_energy_with_spin_orbit_eV_per_atom": -1.964, "band_gap_with_spin_orbit_eV": 0.2, "dimensions_of_bonding": 3, "is_polar": false, "nearest_neighbours_Å": {"Np–O": 1.85, "Li–O": 1.92, "Ag–O": 2.07}, "neighbours": {"Li": "4 O (2 at 1.92 and 2 at 1.95 Å) [LiO₄ tetrahedron, angles 102 to 116°]", "Ag": "5 O (2 at 2.07, 1 at 2.13 and 2 at 2.79 Å) [2 more O at 3.21 Å]", "Np": "6 O (2 at 1.85, 2 at 2.00 and 2 at 2.22 Å) [NpO₆ octahedron, uneven bonds]", "O1": "1 Ag at 2.13 Å and 2 Np at 2.22 Å", "O2": "1 Np at 1.85 Å, 1 Li at 1.95 Å and 1 Ag at 2.79 Å", "O3": "1 Li at 1.92 Å, 1 Np at 2.00 Å and 1 Ag at 2.07 Å"}, "shortest_distances_of_other_pairs_Å": {"Ag–Np": 3.4, "Li–Ag": 3.41, "Li–Np": 3.49}, "lowest_mixture_of_other_formulas": [{"formula": "Ag2NpO4", "space_group": "C2/m", "share_of_atoms": 0.438, "formation_energy_eV_per_atom": -1.798, "structure_is_from": "Alexandria"}, {"formula": "Li2NpO4", "space_group": "Pnma", "share_of_atoms": 0.438, "formation_energy_eV_per_atom": -2.779, "structure_is_by_analogy": true}, {"formula": "O2", "space_group": "C2/m", "share_of_atoms": 0.125, "formation_energy_eV_per_atom": -0.028, "structure_is_from": "the Materials Project"}], "energy_above_that_mixture_meV_per_atom": 88}, "notes_on_the_results": {"notes": ["Through its 4 O, Li shares an edge with 1 Ag, and corners with 2 Ag and 4 Np. Through its 5 O, Ag shares edges with 1 Li and 2 Np, and corners with 2 Li and 2 Np. Through its 6 O, Np shares edges with 2 Ag, and corners with 4 Li, 2 Ag and 2 Np (Np–O–Np 131°).", "Spin–orbit coupling changes the gap by at most a third, and on average narrows the direct gaps by under a third of the least one, so the bands are taken not to be inverted by it. Its band edges weren't searched for again with spin–orbit coupling, so its gap with that may be too wide.", "Without a U, the gap in r²SCAN of a compound with moments on an open d shell can be several times too narrow."]}, "run_times": {"relaxation_and_ground_state": ["The learned potential PET-OMat, first guess at the structure, which DFT may not use (16 atoms): 15 s on 4 vCPUs (AMD EPYC).", "r²SCAN single point, 2 runs (16 atoms): 17 s (100 k-points, light settings) and 86 s (45 k-points, spin-polarised) on 4 vCPUs (Intel Xeon).", "r²SCAN single point, 17 runs (spin-polarised): from 7 s (16 atoms, 100 k-points, light settings) to 76 s (32 atoms, 48 k-points, light settings) on 16 vCPUs, summing to 10 min.", "r²SCAN relaxation, 2 runs (spin-polarised): 77 s (32 atoms, 48 k-points, 5 steps) and 4.5 min (16 atoms, 192 k-points, 8 steps) on 16 vCPUs.", "r²SCAN single point with band energies, 4 runs (32 atoms, spin-polarised): from 49 s (36 k-points, bands at 12 k-points) to 2.2 min (90 k-points, bands at 125 k-points) on 16 vCPUs (Intel Xeon), summing to 5.9 min.", "r²SCAN+SOC single point with band energies (32 atoms, 36 k-points, bands at 12 k-points): 11 min on 16 vCPUs (Intel Xeon).", "Together these used 8.9 vCPU-hours."]}}